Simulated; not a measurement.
{"material": "amorphous Al₆₁P₂₈Si₁₁ oxide", "family": "silicate glasses and oxynitrides", "design": {"base": "Al", "second": "Si", "second_percent": 11, "third": "P", "third_percent": 28, "fourth": null, "fourth_percent": 0, "nitrogen": 0}, "nominal_atomic_percent": {"Al": 21.52, "O": 64.73, "P": 9.88, "Si": 3.88}, "method": "One cell of this glass, which learned potentials quenched from the melt and DFT then relaxed. One cell's values scatter about the glass's. Springs kept the hot anions from pairing. So fast a quench leaves more disorder than a real glass has, and the composition may really crystallise or unmix. VASP then calculated the cells in r²SCAN+rVV10 at one k-point, without spin. A cell counts as relaxed if no force is over 0.15 eV/Å. A learned potential proposes how the ions follow a strain or a field, and directions in which it slides are pinned. That can leave one cell's modulus a fifth too high. The moduli are Voigt's averages, an upper bound. Neighbours are counted within 1.32 times the cation's usual distance to its three nearest anions, and their means are over the cations. The mean bond length averages each kind of bond's median. The formation energy is from the elements' crystals and molecules, whose runs had their own cutoff and k-meshes, with no correction. The electrons' responses are plain r²SCAN's. The spectrum is of independent electrons on a finer mesh, with the empty bands raised by HSE06's shift. Tauc's line is fitted where α is 30,000 to 200,000 per cm, and no gap is given where it ends well below the cells' lowest transitions. The index is at 633 nm, from ε∞ in a finite field, with that spectrum's dispersion.", "check_against_measurements": {"summary": "Against measurements on dense films and bulk glasses of oxides and oxynitrides, this method's mean error, and its root-mean-square error in a change, were: density 1% low and 5% (45 cases); Young's modulus 18% low and 21% (29 cases); index 1% high and 3% (34 cases); dielectric constant κ 3% low and 37% (76 cases); Tauc gap 13% low and 23% (31 cases, and 1 with no value). Over amorphous materials of all sorts, they were 1% high and 2% for 50 bond lengths, and 1% high and 13% for 53 coordination numbers. No formation energy or thermal conductivity was compared.", "properties": {"density": {"bar": "met", "least_change_taken_as_resolved": "12%"}, "Young's modulus": {"bar": "missed, with an error in a change of 21% (23% among films), against a bar of 11% and 64% for predicting no change", "least_change_taken_as_resolved": "26%"}, "refractive index": {"bar": "missed, with an error in a change of 4.1% among films, against a bar of 3.5% and 19% for predicting no change", "least_change_taken_as_resolved": "7%"}, "dielectric constant κ": {"bar": "missed, with an error in a change of 37% (45% among films), against a bar of 15% and 90% for predicting no change", "least_change_taken_as_resolved": "57%"}, "Tauc gap": {"bar": "missed, with an error in a change of 23%, against a bar of 9% and 39% for predicting no change", "least_change_taken_as_resolved": "26%"}, "mean bond length": {"bar": "missed, with an error in a change of 2.7% among films, against a bar of 2% and 22% for predicting no change", "least_change_taken_as_resolved": "4%"}, "mean coordination number": {"bar": "missed, with an error in a change of 13% (15% among films), against a bar of 10% and 69% for predicting no change", "least_change_taken_as_resolved": "17%"}}}, "atoms_in_the_cell": {"Al": 22, "O": 66, "P": 10, "Si": 4}, "density_g_per_cm3": 2.723, "youngs_modulus_gpa": 87.381, "mean_coordination": 4.25, "mean_bond_length_angstrom": 1.712, "formation_energy_ev_per_atom": -2.927, "static_dielectric_constant": 5.69, "refractive_index": 1.564, "tauc_gap_ev": 6.572, "bulk_modulus_gpa": 58.282, "shear_modulus_gpa": 34.949, "electronic_dielectric_constant": 2.416, "hse06_gap_between_levels_at_gamma_ev": 5.884, "failures": [], "structure_from_the_learned_potential": {"cubic_cell_side_angstrom": 10.783, "positions_angstrom": {"Al": [[10.714, 0.526, 10.471], [9.784, 4.928, 1.215], [3.992, 3.669, 2.431], [6.978, 3.415, 1.815], [3.167, 0.335, 6.921], [5.723, 1.157, 0.946], [5.338, 7.204, 9.329], [5.087, 9.476, 4.935], [0.525, 2.64, 6.763], [1.432, 9.644, 3.588], [3.954, 10.025, 10.17], [6.979, 7.965, 2.784], [4.258, 9.616, 2.477], [9.944, 9.516, 2.348], [6.043, 0.48, 6.79], [9.113, 1.747, 1.494], [2.969, 5.807, 7.658], [9.647, 3.234, 9.492], [5.511, 6.638, 6.287], [2.929, 7.483, 4.62], [10.236, 8.484, 8.97], [8.186, 9.991, 4.713]], "O": [[1.172, 8.451, 5.063], [4.792, 5.065, 3.179], [2.399, 7.053, 6.434], [6.922, 6.423, 3.643], [8.918, 8.866, 5.839], [10.611, 4.519, 10.466], [10.144, 2.024, 2.988], [9.654, 1.93, 10.614], [0.2, 1.689, 5.341], [9.872, 0.054, 1.254], [3.598, 2.844, 9.172], [2.123, 9.592, 7.081], [2.547, 4.456, 1.809], [6.845, 6.438, 9.747], [4.612, 7.653, 5.204], [4.058, 6.624, 10.402], [7.311, 1.579, 1.616], [10.313, 2.56, 8.11], [0.329, 7.931, 7.466], [10.648, 10.058, 9.35], [6.945, 7.519, 6.617], [8.109, 4.173, 6.785], [8.682, 0.892, 4.659], [4.59, 1.728, 6.977], [6.898, 10.275, 8.037], [3.447, 4.281, 6.985], [3.326, 2.57, 3.622], [5.378, 9.022, 9.581], [0.651, 8.69, 2.359], [2.155, 0.428, 2.878], [2.65, 0.77, 5.247], [10.592, 10.477, 3.911], [4.583, 10.135, 6.503], [8.756, 3.594, 1.557], [7.2, 1.888, 7.098], [3.138, 9.056, 3.808], [1.932, 1.718, 7.541], [9.852, 5.291, 8.341], [5.731, 9.041, 3.268], [3.948, 8.047, 1.65], [0.031, 4.261, 6.108], [8.395, 9.034, 3.138], [7.779, 9.573, 10.37], [10.719, 7.175, 10.008], [8.724, 7.974, 8.183], [5.826, 5.141, 5.447], [7.896, 3.357, 9.138], [6.541, 4.926, 0.914], [1.486, 1.428, 10.337], [5.847, 3.821, 7.927], [5.996, 0.609, 10.035], [6.914, 3.889, 3.548], [1.723, 5.594, 8.808], [3.357, 0.266, 8.908], [5.166, 2.767, 1.478], [8.685, 6.218, 0.767], [4.627, 6.587, 7.834], [4.52, 0.354, 3.639], [4.437, 10.644, 1.014], [1.971, 6.691, 0.982], [0.284, 5.445, 2.29], [6.622, 7.458, 1.164], [6.622, 10.34, 5.329], [2.732, 8.734, 10.405], [2.294, 6.287, 3.512], [9.145, 6.434, 6.131]], "P": [[7.188, 6.223, 0.451], [6.129, 5.132, 3.945], [3.182, 7.539, 0.469], [1.773, 5.696, 2.219], [8.456, 7.721, 6.724], [7.294, 3.243, 7.745], [6.708, 10.094, 9.519], [3.152, 1.08, 3.857], [1.446, 8.361, 6.585], [10.12, 1.176, 4.232]], "Si": [[2.463, 1.652, 9.12], [9.567, 4.975, 6.785], [4.336, 3.159, 7.717], [0.245, 5.749, 9.393]]}}, "structure_relaxed_by_dft": {"cubic_cell_side_angstrom": 10.81, "positions_angstrom": {"Al": [[10.729, 0.52, 10.503], [9.815, 4.935, 1.204], [4.004, 3.681, 2.456], [6.996, 3.432, 1.817], [3.175, 0.334, 6.943], [5.734, 1.173, 0.949], [5.347, 7.225, 9.347], [5.105, 9.514, 4.947], [0.524, 2.632, 6.773], [1.437, 9.667, 3.586], [3.967, 10.062, 10.205], [6.999, 7.982, 2.793], [4.282, 9.627, 2.482], [9.965, 9.536, 2.351], [6.054, 0.487, 6.804], [9.133, 1.758, 1.497], [2.977, 5.823, 7.671], [9.672, 3.23, 9.512], [5.519, 6.673, 6.303], [2.933, 7.516, 4.629], [10.271, 8.503, 8.982], [8.202, 10.006, 4.723]], "O": [[1.201, 8.503, 5.087], [4.802, 5.082, 3.201], [2.403, 7.076, 6.451], [6.938, 6.439, 3.647], [8.93, 8.862, 5.831], [10.639, 4.521, 10.48], [10.14, 2.022, 3.006], [9.684, 1.934, 10.643], [0.191, 1.688, 5.348], [9.897, 0.057, 1.265], [3.595, 2.849, 9.188], [2.148, 9.613, 7.116], [2.56, 4.477, 1.841], [6.85, 6.458, 9.775], [4.615, 7.692, 5.222], [4.061, 6.656, 10.417], [7.326, 1.591, 1.612], [10.35, 2.573, 8.129], [0.336, 7.976, 7.472], [10.667, 10.077, 9.383], [6.97, 7.525, 6.636], [8.124, 4.177, 6.808], [8.711, 0.874, 4.685], [4.602, 1.733, 7.003], [6.885, 10.311, 8.063], [3.467, 4.298, 7.002], [3.356, 2.555, 3.631], [5.381, 9.045, 9.609], [0.642, 8.71, 2.371], [2.158, 0.433, 2.907], [2.656, 0.78, 5.273], [10.619, 10.506, 3.91], [4.593, 10.172, 6.51], [8.778, 3.606, 1.558], [7.209, 1.893, 7.117], [3.141, 9.069, 3.783], [1.933, 1.712, 7.556], [9.875, 5.299, 8.359], [5.75, 9.057, 3.284], [3.985, 8.059, 1.652], [0.029, 4.257, 6.125], [8.411, 9.06, 3.141], [7.788, 9.609, 10.379], [10.752, 7.189, 10.014], [8.761, 8.003, 8.186], [5.845, 5.176, 5.46], [7.923, 3.348, 9.15], [6.558, 4.944, 0.917], [1.482, 1.412, 10.358], [5.866, 3.825, 7.952], [5.989, 0.604, 10.071], [6.926, 3.911, 3.554], [1.726, 5.607, 8.818], [3.368, 0.268, 8.931], [5.178, 2.783, 1.491], [8.708, 6.211, 0.735], [4.634, 6.611, 7.851], [4.525, 0.327, 3.677], [4.454, 10.672, 1.033], [2.0, 6.711, 0.992], [0.294, 5.469, 2.265], [6.665, 7.474, 1.17], [6.644, 10.362, 5.352], [2.743, 8.77, 10.459], [2.283, 6.324, 3.519], [9.167, 6.442, 6.158]], "P": [[7.207, 6.236, 0.447], [6.144, 5.153, 3.958], [3.203, 7.567, 0.476], [1.782, 5.721, 2.227], [8.477, 7.731, 6.735], [7.309, 3.245, 7.763], [6.705, 10.123, 9.542], [3.164, 1.071, 3.884], [1.466, 8.393, 6.606], [10.14, 1.169, 4.244]], "Si": [[2.46, 1.65, 9.139], [9.589, 4.976, 6.803], [4.349, 3.167, 7.739], [0.246, 5.756, 9.407]]}}, "run_times": ["melt and quench on the learned potential PET-MAD-S 1.6 (with VASP's single points, to correct its pressure), 6 runs (102 atoms): 5,855 to 8,003 s each on 4 vCPUs (AMD EPYC).", "r²SCAN+rVV10 relaxation in VASP, 6 runs (102 atoms): 224 to 641 s each on 16 vCPUs (AMD EPYC, Intel Xeon).", "r²SCAN response to a field in VASP, 4 runs (102 atoms): 744 to 1,490 s each on 16 vCPUs (AMD EPYC, Intel Xeon).", "r²SCAN+rVV10 force constants in VASP, 4 runs (102 atoms): 336 to 764 s each on 16 vCPUs (AMD EPYC, Intel Xeon).", "r²SCAN+rVV10 elastic constants in VASP, 6 runs (102 atoms): 665 to 1,051 s each on 16 vCPUs (AMD EPYC).", "HSE06 levels in VASP, 4 runs (102 atoms): 80 to 188 s each on 16 vCPUs (AMD EPYC, Intel Xeon).", "r²SCAN optical spectrum in VASP, 4 runs (102 atoms): 471 to 598 s each on 16 vCPUs (AMD EPYC, Intel Xeon).", "r²SCAN response to a field in VASP (again, by damped steps, as the Born charges had missed their sum rule) (102 atoms): 1,397 s on 16 vCPUs (AMD EPYC)."]}